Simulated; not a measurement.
{"formula": "Bi2SnO5", "space_group": "Pnma", "property": "point defect", "of": {"defect": "Sn vacancy"}, "method": {"name": "r²SCAN supercell at one k-point, searched from several starting structures in PBEsol, corrected for its size, and set against HSE06's band edges", "program": "VASP 6.6.1, with our DFT code for the band edges and the permittivity, and pydefect 0.10.1 for the correction"}, "notes": ["Charges from +4 to −4 were calculated, in a supercell of 128 atoms whose images lie 11.1 Å apart. There, at one mean-value k-point, away from Γ, VASP relaxed 58 defect structures with PBEsol, and then, with r²SCAN, the best at each charge that the defect held. A relaxation stops, often at its first step in the second functional, once it is predicted to gain under 4 meV more in the first or 8 meV in the second, and that gain is counted. One that runs out of steps may have up to 50 meV left. The size correction (after Kumagai and Oba) uses a static permittivity taken as 18 to over 200 by axis. In our DFT code's perturbation theory with r²SCAN a polar vibration is imaginary, at 74i cm⁻¹, so the crystal has no static permittivity of its own, and that vibration is taken as real and very soft.", "The band edges are HSE06's, by our DFT code, 2.6 eV apart. Aligned by the mean electrostatic potential, HSE06's valence-band top lies 0.51 eV below r²SCAN's, and its conduction-band bottom 0.21 eV above r²SCAN's, whose gap is 1.83 eV with the supercell's settings. These values leave out spin–orbit coupling, which narrows the ground state's gap by 0.26 eV. Unless it is said below, a deep level stays put while those edges move, so its depth changes by that edge's shift.", "Only the nearest neighbours are listed, so longer bonds may be left out.", "The remaining notes are on the crystal's structure and ground state.", "The gap in r²SCAN is typically 20 to 30% too narrow, by our tests.", "With spin–orbit coupling a gap in r²SCAN is usually too narrow, so it needn't be nearer the real one than the gap without."], "caution": "Some of these results are doubtful; see the notes after them.", "structure": {"cell": {"a": 8.05, "b": 3.823, "c": 15.898}, "sites": [["Bi", "4c", 0.1333, 0.25, 0.079], ["Bi", "4c", 0.1758, 0.25, 0.7461], ["Sn", "4c", 0.0968, 0.25, 0.4261], ["O", "4c", 0.226, 0.25, 0.3159], ["O", "4c", 0.308, 0.25, 0.4972], ["O", "4c", 0.3749, 0.25, 0.1429], ["O", "4c", 0.3989, 0.25, 0.6717], ["O", "4c", 0.4351, 0.25, 0.9577]], "relaxed_in": "r²SCAN", "starting_structure": "a calculated one from the Alexandria database"}, "values": {"stable_charges": null, "transition_levels": null, "formation_energy_with_fermi_level_at_valence_band_top_eV": null, "formation_energy_with_fermi_level_in_mid_gap_eV": null}, "ground_state": {"method": "r²SCAN", "program": "our DFT code", "energy_above_hull_meV_per_atom": 87, "magnetic_order": "none"}, "notes_on_the_results": {"notes": ["By its imaginary polar vibration the perfect crystal would distort at 0 K, and these numbers are for the undistorted form.", "The defect's levels aren't settled, since at a charge of +4, +3, −2, −3 and −4 the whole cell rearranged. Started from the same rearrangement, the perfect supercell falls by 1.73 eV in PBEsol, so at the search's rough settings the crystal itself isn't stable.", "The study goes on without counting those runs of the defect, so none of the numbers below is settled. That leaves no calculated state at a charge of +4, +3, −2, −3 and −4, though one there may be stable. It may lie far lower, so any formation energy below may be far too high, and any charge beyond those that were calculated is a guess. Started from the distortion around one of the defect's states, the perfect supercell falls by 1.83 eV in PBEsol, and each state's energy may hold a gain of that kind. As the Fermi level rises through the gap, the defect's charge goes from +2 to 0, then −1. (+2/0) lies 0.27 eV above the valence-band top and 2.28 eV below the conduction-band bottom. It takes more than one electron at once (negative U), and there the charge +1 lies 1.05 eV higher. (0/−1) lies 1.25 eV above the valence-band top and 1.30 eV below the conduction-band bottom.", "At a charge of −1, with one unpaired electron and 63% of the atoms' spin on two O, one O atom nearby moves 1.4 Å, and then has 1 O at 1.39 Å, while one other O atom moves 1.3 Å away from the site. At a charge of 0, one O atom nearby moves 1.3 Å, and then has 1 O at 1.43 Å, while 2 other O atoms move 0.7 to 1.3 Å. At a charge of +2, one O atom nearby moves 2.1 Å, into the empty site, and then has 2 O at 1.45 Å, while one other O atom moves 1.6 Å.", "Formation energy, not settled: 0.31 eV with the Fermi level in mid-gap (−0.21 eV at the valence-band top and −0.97 eV at the conduction-band bottom), under the conditions of growth that favour the defect most, with a chemical potential, counted from the element at 0 K, of −3.58 eV for Sn, in equilibrium with O₂ gas at 1000 K and 1 bar, solid Bi₂O₃ from the Materials Project and solid Bi₂Sn₂O₇ from OQMD. Under the conditions that favour it least, it costs 2.08 eV more. Where the energy is below zero, the defect would form until it had moved the Fermi level. These energies put the crystal 87 meV per atom above its competing phases of other formulas, so it is taken as level with them, which narrows the chemical potentials' range or fixes them.", "At a charge of 0 the defect can capture an electron from the conduction-band bottom, which frees 1.30 eV. Its luminescence isn't settled, since with the atoms held the charge of −1 didn't stay on the defect, so these numbers are only for information. The atoms then move, by 6.5 amu^½ Å in mass-weighted distance, and give 1.08 eV to phonons, so the emission peaks at 0.22 eV. Of that relaxation, 0.21 eV is the correction for the cell's size, mostly for the ions' polarisation beyond it. The motion and its forces are only those within the cell. By the forces that set off that motion, the phonons' mean energy is 51 meV, and so the Huang–Rhys factor is 21. That makes the band 0.56 eV wide at half its height in the cold, and 0.64 eV at 300 K. The two states' parabolas cross 0.01 eV up, which is the classical barrier to capture without light. Any error in HSE06's gap passes into these energies.", "At a charge of +2, +1, 0 and −2 at least one starting structure didn't settle, or rearranged the whole cell, and is left out. At a charge of −2 or above, the vacancy's holes can bond the anions around it in many ways. So further starting structures brought those anions together, or moved one towards the empty site. The most promising new structures, if any, were also relaxed in r²SCAN, and count where it finds them clearly lower. A still lower one isn't ruled out. That near the valence-band top, and at so high a charge, (+2/0) may not lie in the gap at all, given the error of the correction for the cell's size. (+2/0) lies inside r²SCAN's own valence band, and is in the gap only if it really stays put while that edge moves to HSE06's.", "These further numbers aren't settled. States at a charge of +4, +3, −2, −3 and −4 aren't counted, since the whole cell rearranged. If they are counted, then by r²SCAN's own states, at +4, +3, +2, +1, 0, −1, −2, −3 and −4, (+4/+3) lies 0.30 eV above the valence-band top, (+3/0) lies 0.39 eV above the valence-band top, (0/−2) lies 0.99 eV above the valence-band top, (−2/−4) lies 1.07 eV above the valence-band top and the uncounted state at a charge of −3 misses being stable by 0.19 eV. A rearranged cell's energy may include the 1.73 eV that the perfect supercell gains too. The formation energy in mid-gap is then −0.65 eV, under the conditions of growth that favour the defect most.", "The remaining notes are on the crystal's structure and ground state.", "The ground state's band edges weren't searched for again with spin–orbit coupling, so its gap with that may be too wide."], "on_the_method": {"known_error": "This sort of defect wasn't checked systematically, but donors' levels deeper than 0.1 eV were 0.4 eV from measured ones on average, and anion vacancies' 0.6 eV; formation energies were 0.5 eV off for Schottky and Frenkel pairs, nearly all in halides, and a like calculation of neutral oxygen vacancies was 0.8 eV off."}}, "run_times": {"this_property": ["Our DFT code, r²SCAN single point (32 atoms, 16 k-points): 21 s on 4 vCPUs (AMD EPYC).", "Our DFT code, HSE06 single point with band energies (32 atoms, 24 k-points, bands at 2 k-points): 3.2 min on 32 vCPUs (Intel Xeon).", "Our DFT code, r²SCAN single point with band energies (32 atoms, 42 k-points, bands at 4 k-points): 27 s on 4 vCPUs (AMD EPYC 9R45).", "Our DFT code, r²SCAN DFPT Γ-point phonons, permittivity and Born charges with their ground state (32 atoms, 36 k-points, further k-points of its own for the field's response): 3.2 min on 16 vCPUs (Intel Xeon 6975P-C).", "pydefect, finite-size charge corrections, 56 runs: 3 to 7 s each on 4 vCPUs, summing to 4.4 min.", "Its runs, timed or not, include those on the perfect crystal, and any on an element, but not those behind its hull of competing phases."]}}